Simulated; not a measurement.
{"formula": "Rb2LiRhF6", "space_group": "Fm-3m", "property": "relaxed structure and formation energy", "method": {"name": "r²SCAN", "program": "dft", "known_error": "On oxides and halides in our tests, it missed measured formation enthalpies by 0.07 eV per atom and volumes by 1% on average. Its competing phases and elements may have used any of our builds. Put on one zero, their energies agreed within 0.13 meV per atom in nine of ten, but about one magnetic run in fifty ended in another state."}, "notes": ["A learned potential took the relaxation's first steps, and DFT finished it. No distortion of lower symmetry was looked for, except any that an order of spins or orbitals brings, so the crystal may be unstable against one.", "The hull is built from a list of measured and predicted phases of these elements, in the same method. Most of those were relaxed by a learned potential and then loosely by DFT, which in a few left the potential's cell as it was.", "In our tests the cohesive energies of 22 transition metals missed by 0.4 eV per atom on average, and a compound carries its elements' errors in proportion.", "The formation energy is relative to bcc Rb, bcc Li, fcc Rh and F₂ molecules.", "The relaxed crystal is itself among the listed phases, one from the Materials Project.", "In our tests on compounds of Rh, Ir, Pd, Pt or Au with oxygen or a halogen, the gap in r²SCAN was typically 30 to 50% narrower than HSE06's, which may itself be too wide."], "values": {"formation_energy_eV_per_atom": -2.663, "energy_above_hull_meV_per_atom": 0, "cohesive_energy_eV_per_atom": 4.04, "band_gap_eV": 2.51, "gap_is_direct": true, "least_direct_gap_eV": 2.51, "density_g_per_cm3": 4.73, "volume_Å3_per_atom": 13.86, "magnetic_order": "none", "dimensions_of_bonding": 3, "is_polar": false, "nearest_neighbours_Å": {"Rh–F": 2.0, "Li–F": 2.11, "Rb–F": 2.91}, "neighbours": {"Rb": "12 F at 2.91 Å [RbF₁₂ cuboctahedron]", "Li": "6 F at 2.11 Å [LiF₆ octahedron]", "Rh": "6 F at 2.00 Å [RhF₆ octahedron]", "F": "1 Rh at 2.00 Å, 1 Li at 2.11 Å and 4 Rb at 2.91 Å"}, "shortest_distances_of_other_pairs_Å": {"Rb–Li": 3.56, "Rb–Rh": 3.56}, "lowest_mixture_of_other_formulas": [{"formula": "Rb2RhF5", "space_group": "P2_12_12_1", "share_of_atoms": 0.8, "formation_energy_eV_per_atom": -2.502, "structure_is_by_analogy": true}, {"formula": "LiF", "space_group": "Fm-3m", "share_of_atoms": 0.2, "formation_energy_eV_per_atom": -3.171, "structure_is_from": "the Materials Project"}], "energy_above_that_mixture_meV_per_atom": -28}, "structure": {"cell": {"a": 8.216}, "sites": [["Rb", "8c", 0.25, 0.25, 0.25], ["Li", "4a", 0, 0, 0], ["Rh", "4b", 0.5, 0.5, 0.5], ["F", "24e", 0.2569, 0, 0]], "relaxed_in": "r²SCAN", "before_relaxation": {"source": "a calculated one from the Materials Project", "space_group": "Fm-3m", "cell": {"a": 8.392}, "sites": [["Rb", "8c", 0.25, 0.25, 0.25], ["Li", "4a", 0, 0, 0], ["Rh", "4b", 0.5, 0.5, 0.5], ["F", "24e", 0.2581, 0, 0]]}}, "notes_on_the_results": {"notes": ["Through its 6 F, Li shares corners with 6 Rh. Through its 6 F, Rh shares corners with 6 Li. That count leaves out Rb.", "Another structure of this formula, one built by analogy with a form of Rb₂LiAlF₆, in space group R-3m, lies 3 meV per atom below the crystal, which counts as a tie, and its volume is about 4% larger.", "No moments survive from a start with parallel spins.", "The band gap is direct, at X."]}, "run_times": {"relaxation_and_ground_state": ["The learned potential PET-MAD, first guess at the structure, which DFT may not use (10 atoms): 16 s on 4 vCPUs (AMD EPYC).", "r²SCAN single point, 2 runs (10 atoms): 5 s (7×7×7 k-mesh) and 6 s (4×4×4 k-mesh, spin-polarised) on 4 vCPUs (AMD EPYC).", "r²SCAN relaxation (10 atoms, 4×4×4 k-mesh, 5 steps): 7 s on 4 vCPUs (AMD EPYC).", "r²SCAN single point with band energies, 3 runs (10 atoms, 4×4×4 k-mesh): from 5 s (bands at 17 k-points) to 7 s (bands at 34 k-points) on 4 vCPUs (AMD EPYC), summing to 17 s.", "Together these used 3.4 vCPU-minutes."]}}